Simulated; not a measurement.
{"formula": "C24H22Cl2N4O6", "space_group": "P-1", "property": "effective masses", "method": {"name": "r²SCAN+rVV10 without spin–orbit coupling or phonons, as the bare bands' conductivity masses, averaged over each edge's carriers at 300 K", "program": "The DFT code and BoltzTraP2 26.3.1"}, "notes": ["A carrier's mass is the harmonic mean over directions.", "The distance to the next band is the least at one k-point, among the states within 0.1 eV of the edge.", "A density-of-states mass gives the effective density of states at 300 K, and can lie under the conductivity mass where a band isn't parabolic.", "Values are capped at 50 mₑ. A heavier mass is only rough, and the interpolation's noise can make it far too light.", "Coordinates of k are in the reciprocal axes of the conventional cell."], "caution": "The crystal's structure or ground state is in some doubt; see the notes after the results.", "structure": {"cell": {"a": 4.9, "b": 8.575, "c": 13.45, "alpha": 97.77, "beta": 92.02, "gamma": 101.84}, "sites": [["C", "2i", 0.0435, 0.4625, 0.2843], ["C", "2i", 0.0285, 0.3322, 0.5731], ["C", "2i", 0.0801, 0.3976, 0.6742], ["C", "2i", 0.1684, 0.5062, 0.8772], ["C", "2i", 0.1546, 0.2095, 0.5324], ["C", "2i", 0.2585, 0.3367, 0.7346], ["C", "2i", 0.3005, 0.0077, 0.0757], ["C", "2i", 0.3568, 0.7338, 0.6858], ["C", "2i", 0.3343, 0.1513, 0.5937], ["C", "2i", 0.3875, 0.2135, 0.6945], ["C", "2i", 0.3887, 0.8633, 0.0496], ["C", "2i", 0.3938, 0.1447, 0.03], ["H", "2i", 0.1107, 0.6211, 0.4739], ["H", "2i", 0.1091, 0.3534, 0.1357], ["H", "2i", 0.114, 0.1609, 0.4534], ["H", "2i", 0.2021, 0.5464, 0.9575], ["H", "2i", 0.2673, 0.487, 0.3048], ["H", "2i", 0.4009, 0.8573, 0.6698], ["H", "2i", 0.4373, 0.7348, 0.7629], ["H", "2i", 0.4388, 0.355, 0.8812], ["H", "2i", 0.4351, 0.0561, 0.5627], ["H", "2i", 0.4624, 0.6608, 0.6331], ["H", "2i", 0.4709, 0.8297, 0.2574], ["O", "2i", 0.0614, 0.6791, 0.6738], ["O", "2i", 0.3034, 0.7374, 0.0869], ["O", "2i", 0.3186, 0.2759, 0.0485], ["N", "2i", -0.0025, 0.5681, 0.8249], ["N", "2i", 0.3048, 0.3997, 0.8362], ["Cl", "2i", 0.0618, 0.0164, 0.1677]], "relaxed_in": "r²SCAN+rVV10", "starting_structure": "a measured one from the Crystallography Open Database"}, "values": {"electron_mass_mₑ": 38, "electron_masses_by_direction_mₑ": {"at 17° from the normal to the ac plane": 14, "at 15° from a": "over 50", "normal to the ab plane": "over 50"}, "electron_density_of_states_mass_mₑ": 15, "effective_density_of_conduction_states_at_300_K_per_cm3": 1.5e+21, "conduction_bottom_at": "zone-boundary point k = (0, 0.5, 0)", "distance_to_the_next_conduction_band_eV": 1.02, "hole_mass_mₑ": 9.1, "hole_masses_by_direction_mₑ": {"along a": 3.1, "at 9° from the normal to the ac plane": "over 50", "normal to the ab plane": "over 50"}, "hole_density_of_states_mass_mₑ": 8.8, "effective_density_of_valence_states_at_300_K_per_cm3": 6.6e+20, "valence_top_at": "zone-boundary point k = (0.5, 0, −0.5)", "distance_to_the_next_valence_band_eV": 0.71}, "ground_state": {"method": "r²SCAN+rVV10", "program": "dft", "energy_above_hull_meV_per_atom": 276, "magnetic_order": "none"}, "notes_on_the_results": {"notes": ["Electrons, whose edge lies at the zone-boundary point k = (0, 0.5, 0): 13.5 mₑ at 17° from the normal to the ac plane, 190 at 15° from a and 6400 normal to the ab plane, with a harmonic mean of 37.9. Their density-of-states mass, with all bands and valleys, is 15.4 mₑ. At the edge's own wavevector, the next band lies 1.12 eV higher. Among the states within 0.1 eV of the edge, that vertical distance falls to about 1.02 eV.", "Holes, whose edge lies at the zone-boundary point k = (0.5, 0, −0.5): 3.06 mₑ along a, 300 at 9° from the normal to the ac plane and 3200 normal to the ab plane, with a harmonic mean of 9.08. Their density-of-states mass, with all bands and valleys, is 8.85 mₑ. At the edge's own wavevector, the next band lies 0.78 eV lower. Among the states within 0.1 eV of the edge, that vertical distance falls to about 0.71 eV.", "The remaining notes are on the crystal's structure and ground state.", "In our tests on crystals of molecules, so narrow a gap in r²SCAN+rVV10 was typically 25 to 40% narrower than HSE06's, which may itself be too narrow."], "on_the_method": {"known_error": "We have no test on crystals of molecules or on bands as narrow as its electrons' and holes', whose masses depend strongly on the functional, and whose real carriers often hop as small polarons."}}, "run_times": {"this_property": ["r²SCAN+rVV10 single point with band energies, 5 runs (58 atoms, 20 k-points): from 8 s (bands at 1 k-point) to 74 s (bands at 320 k-points) on 16 vCPUs, summing to 2.9 min.", "BoltzTraP2, band interpolation and Boltzmann transport (58 atoms, 2 bands, 247 irreducible k-points): 2 s on 4 vCPUs (AMD EPYC).", "Together these used 46 vCPU-minutes."]}}